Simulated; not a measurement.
{"material": "Al₀.₅₆₂₅Ga₀.₄₃₇₅N/Al₀.₃₁₂₅Ga₀.₆₈₇₅N on AlN(0001)", "family": "junctions of wurtzite nitrides and oxides", "design": {"substrate": "AlN", "face": "0001", "first": "Al0.5625Ga0.4375N", "second": "Al0.3125Ga0.6875N"}, "junction": "Al₀.₅₆₂₅Ga₀.₄₃₇₅N/Al₀.₃₁₂₅Ga₀.₆₈₇₅N on AlN(0001)", "substrate": "AlN", "face": "0001", "method": "VASP. Each layer is strained to the substrate's lattice and relaxed in r²SCAN+rVV10. Its band edges are HSE06's, plus the shift that spin–orbit coupling gives the valence edge in r²SCAN. A superlattice of the two, relaxed in r²SCAN, lines them up. An alloy's conduction edge is the centre of its lowest unfolded valley.", "check_against_measurements": {"summary": "Against ten measured wurtzite junctions, all with GaN or ZnO as one side, changes in the barrier for holes were worse than predicting none. That comes from ScAlN on GaN, which missed a second-hand value (Jin et al., 2020, as quoted by Lonergan et al., 2026) by 0.79 eV. Our DFT code gives the same barrier within 0.01, and the cause is unchecked. Scandium was left out of these rules after that was seen. The other nine missed by 0.07 on average, where their measured barriers average only 0.11 and none is over 0.25, so they miss the bar too. Of four barriers for electrons, two came out at about half the measured value, and one at over twice it. Larger barriers are unchecked, and the gaps weren't scored.", "properties": {"barrier for electrons": {"bar": "missed, with only four measured junctions against the six needed, which were 0.18 eV off on barriers that average 0.33", "least_change_taken_as_resolved": "0.35 eV"}, "barrier for holes": {"bar": "missed, with an error in a change of 0.25 eV, or 0.09 without one junction with scandium, where predicting no change has 0.17 and the bar is half of that", "least_change_taken_as_resolved": "0.35 eV"}}, "failed": {"barrier for holes, counting one junction with scandium, which was then left out of the family": "an error in a change of 0.25 eV, against a bar of 0.09 and 0.17 for predicting no change"}}, "limits": "The atoms are at rest and the interfaces abrupt. Each layer is taken as coherent and uniform, whether or not it could be grown so. This method's gaps are mostly too small, by up to about 0.3 eV in cubic III–V compounds, 0.5 in cubic II–VI ones and 0.9 in ZnO, so it can close a narrow gap that is really open. On this polar face the layers' polarisation gives them fields. The barriers are the steps at the interfaces, without those. An alloy's small cell can split its top valence bands without any strain, which lifts its valence edge. The small cell also mixes the valleys, so the conduction edge can lie 0.3 eV above the cell's lowest level, and is then uncertain by about 0.1. The line-up is the mean over two cuts of the alloy's cell, of which the first is shown.", "definition": "A barrier is the step in energy that a carrier meets in passing from the first layer into the second, as the mean of the superlattice's two interfaces. For electrons it is the second layer's conduction edge less the first's, and for holes the first layer's valence edge less the second's.", "barriers_eV": {"HSE06": {"electrons": -0.339, "holes": -0.232}, "HSE06 with spin–orbit coupling": {"electrons": -0.339, "holes": -0.234}}, "alignment_as_calculated": "of type I, with both carriers in the second layer, though its smaller barrier is near enough to zero for the method's error to change the type", "fields_along_0001_in_the_superlattices_layers_MV_per_cm": [1.2, -1.6], "first_layer": {"material": "Al0.5625Ga0.4375N", "cell": "one special quasirandom structure of 32 atoms", "unstrained_a_by_Vegards_law_A": 3.137, "mean_strain_in_plane_percent": -1.12, "strain_along_growth_axis_percent": 0.74, "mean_tensile_stress_in_plane_GPa": -5.2, "mean_bond_lengths_A": {"Al–N": 1.882, "Ga–N": 1.933}, "band_gap_eV": {"HSE06": 4.539, "HSE06 with spin–orbit coupling": 4.539}, "HSE06_valleys_above_conduction_edge_eV": {"Γ": [0.0], "U": [1.28, 1.28, 1.27], "K": [1.61], "M": [2.23, 2.23, 2.22]}, "r2SCAN_splitting_of_top_two_valence_bands_by_strain_and_the_cells_low_symmetry_eV": 0.022, "structure_before_relaxing": {"cell_A": [[6.204, 0.0, 0.0], [-3.102, 5.373, 0.0], [0.0, 0.0, 10.192]], "symbols": ["Al", "N", "Al", "N", "Ga", "N", "Al", "N", "Ga", "N", "Al", "N", "Al", "N", "Ga", "N", "Al", "N", "Ga", "N", "Al", "N", "Ga", "N", "Ga", "N", "Al", "N", "Al", "N", "Ga", "N"], "positions_A": [[-0.0, 1.791, 1.274], [-0.0, 1.791, 3.185], [1.551, 0.895, 3.822], [1.551, 0.895, 0.637], [-0.0, 1.791, 6.37], [-0.0, 1.791, 8.281], [1.551, 0.895, 8.918], [1.551, 0.895, 5.733], [-1.551, 4.477, 1.274], [-1.551, 4.477, 3.185], [-0.0, 3.582, 3.822], [-0.0, 3.582, 0.637], [-1.551, 4.477, 6.37], [-1.551, 4.477, 8.281], [-0.0, 3.582, 8.918], [-0.0, 3.582, 5.733], [3.102, 1.791, 1.274], [3.102, 1.791, 3.185], [4.653, 0.895, 3.822], [4.653, 0.895, 0.637], [3.102, 1.791, 6.37], [3.102, 1.791, 8.281], [4.653, 0.895, 8.918], [4.653, 0.895, 5.733], [1.551, 4.477, 1.274], [1.551, 4.477, 3.185], [3.102, 3.582, 3.822], [3.102, 3.582, 0.637], [1.551, 4.477, 6.37], [1.551, 4.477, 8.281], [3.102, 3.582, 8.918], [3.102, 3.582, 5.733]]}, "structure_after_relaxing": {"cell_A": [[6.204, 0.0, 0.0], [-3.102, 5.373, 0.0], [0.0, 0.0, 10.199]], "symbols": ["Al", "N", "Al", "N", "Ga", "N", "Al", "N", "Ga", "N", "Al", "N", "Al", "N", "Ga", "N", "Al", "N", "Ga", "N", "Al", "N", "Ga", "N", "Ga", "N", "Al", "N", "Al", "N", "Ga", "N"], "positions_A": [[0.009, 1.787, 1.278], [0.037, 1.81, 3.177], [1.554, 0.9, 3.82], [1.554, 0.93, 0.623], [0.01, 1.79, 6.368], [0.034, 1.77, 8.307], [1.557, 0.893, 8.92], [1.587, 0.879, 5.705], [-1.553, 4.483, 1.301], [-1.553, 4.477, 3.256], [-0.002, 3.576, 3.831], [-0.002, 3.547, 0.659], [-1.551, 4.482, 6.342], [-1.552, 4.522, 8.24], [-0.004, 3.59, 8.915], [-0.002, 3.615, 5.72], [3.093, 1.789, 1.28], [3.064, 1.814, 3.172], [4.651, 0.905, 3.825], [4.651, 0.932, 0.688], [3.094, 1.792, 6.359], [3.064, 1.77, 8.247], [4.644, 0.895, 8.926], [4.62, 0.882, 5.769], [1.553, 4.473, 1.301], [1.554, 4.436, 3.245], [3.105, 3.573, 3.841], [3.105, 3.544, 0.649], [1.552, 4.471, 6.342], [1.55, 4.479, 8.228], [3.104, 3.581, 8.904], [3.105, 3.577, 5.741]]}}, "second_layer": {"material": "Al0.3125Ga0.6875N", "cell": "one special quasirandom structure of 32 atoms", "unstrained_a_by_Vegards_law_A": 3.157, "mean_strain_in_plane_percent": -1.74, "strain_along_growth_axis_percent": 1.0, "mean_tensile_stress_in_plane_GPa": -8.4, "mean_bond_lengths_A": {"Al–N": 1.879, "Ga–N": 1.928}, "band_gap_eV": {"HSE06": 3.967, "HSE06 with spin–orbit coupling": 3.965}, "HSE06_valleys_above_conduction_edge_eV": {"Γ": [0.0], "U": [1.58, 1.57, 1.57], "K": [2.06], "M": [2.69, 2.66, 2.67]}, "r2SCAN_splitting_of_top_two_valence_bands_by_strain_and_the_cells_low_symmetry_eV": 0.011, "structure_before_relaxing": {"cell_A": [[6.204, 0.0, 0.0], [-3.102, 5.373, 0.0], [0.0, 0.0, 10.338]], "symbols": ["Al", "N", "Ga", "N", "Al", "N", "Ga", "N", "Al", "N", "Ga", "N", "Ga", "N", "Ga", "N", "Ga", "N", "Al", "N", "Ga", "N", "Ga", "N", "Al", "N", "Ga", "N", "Ga", "N", "Ga", "N"], "positions_A": [[-0.0, 1.791, 1.292], [-0.0, 1.791, 3.231], [1.551, 0.895, 3.877], [1.551, 0.895, 0.646], [-0.0, 1.791, 6.462], [-0.0, 1.791, 8.4], [1.551, 0.895, 9.046], [1.551, 0.895, 5.815], [-1.551, 4.477, 1.292], [-1.551, 4.477, 3.231], [-0.0, 3.582, 3.877], [-0.0, 3.582, 0.646], [-1.551, 4.477, 6.462], [-1.551, 4.477, 8.4], [-0.0, 3.582, 9.046], [-0.0, 3.582, 5.815], [3.102, 1.791, 1.292], [3.102, 1.791, 3.231], [4.653, 0.895, 3.877], [4.653, 0.895, 0.646], [3.102, 1.791, 6.462], [3.102, 1.791, 8.4], [4.653, 0.895, 9.046], [4.653, 0.895, 5.815], [1.551, 4.477, 1.292], [1.551, 4.477, 3.231], [3.102, 3.582, 3.877], [3.102, 3.582, 0.646], [1.551, 4.477, 6.462], [1.551, 4.477, 8.4], [3.102, 3.582, 9.046], [3.102, 3.582, 5.815]]}, "structure_after_relaxing": {"cell_A": [[6.204, 0.0, 0.0], [-3.102, 5.373, 0.0], [0.0, 0.0, 10.333]], "symbols": ["Al", "N", "Ga", "N", "Al", "N", "Ga", "N", "Al", "N", "Ga", "N", "Ga", "N", "Ga", "N", "Ga", "N", "Al", "N", "Ga", "N", "Ga", "N", "Al", "N", "Ga", "N", "Ga", "N", "Ga", "N"], "positions_A": [[-0.003, 1.79, 1.302], [-0.035, 1.771, 3.186], [1.541, 0.894, 3.872], [1.514, 0.88, 0.677], [-0.006, 1.789, 6.444], [-0.003, 1.794, 8.334], [1.541, 0.901, 9.057], [1.517, 0.913, 5.819], [-1.549, 4.478, 1.289], [-1.549, 4.48, 3.169], [0.0, 3.579, 3.861], [0.002, 3.578, 0.702], [-1.547, 4.477, 6.465], [-1.548, 4.475, 8.405], [0.002, 3.572, 9.072], [0.001, 3.543, 5.808], [3.104, 1.786, 1.308], [3.135, 1.769, 3.251], [4.662, 0.893, 3.864], [4.69, 0.877, 0.672], [3.11, 1.786, 6.451], [3.104, 1.79, 8.4], [4.663, 0.898, 9.06], [4.691, 0.913, 5.759], [1.548, 4.481, 1.301], [1.548, 4.519, 3.191], [3.101, 3.59, 3.861], [3.099, 3.619, 0.689], [1.549, 4.484, 6.453], [1.548, 4.478, 8.395], [3.1, 3.584, 9.073], [3.103, 3.585, 5.797]]}}, "superlattice_before_relaxing": {"cell_A": [[6.204, 0.0, 0.0], [-3.102, 5.373, 0.0], [0.0, 0.0, 30.797]], "symbols": ["Al", "N", "Al", "N", "Ga", "N", "Al", "N", "Ga", "N", "Al", "N", "Al", "N", "Ga", "N", "Al", "N", "Ga", "N", "Al", "N", "Ga", "N", "Ga", "N", "Al", "N", "Al", "N", "Ga", "N", "Al", "N", "Al", "N", "Ga", "N", "Al", "N", "Al", "N", "Ga", "N", "Ga", "N", "Al", "N", "Al", "N", "Ga", "N", "Al", "N", "Ga", "N", "Al", "N", "Ga", "N", "Ga", "N", "Ga", "N", "Ga", "N", "Al", "N", "Ga", "N", "Ga", "N", "Al", "N", "Ga", "N", "Ga", "N", "Ga", "N", "Al", "N", "Ga", "N", "Al", "N", "Ga", "N", "Ga", "N", "Al", "N", "Al", "N", "Ga", "N"], "positions_A": [[0.009, 1.787, 1.278], [0.037, 1.81, 3.177], [1.554, 0.9, 3.82], [1.554, 0.93, 0.623], [0.01, 1.79, 6.368], [0.034, 1.77, 8.307], [1.557, 0.893, 8.92], [1.587, 0.879, 5.705], [-1.553, 4.483, 1.301], [-1.553, 4.477, 3.256], [-0.002, 3.576, 3.831], [-0.002, 3.547, 0.659], [-1.551, 4.482, 6.342], [-1.552, 4.522, 8.24], [-0.004, 3.59, 8.915], [-0.002, 3.615, 5.72], [3.093, 1.789, 1.28], [3.064, 1.814, 3.172], [4.651, 0.905, 3.825], [4.651, 0.932, 0.688], [3.094, 1.792, 6.359], [3.064, 1.77, 8.247], [4.644, 0.895, 8.926], [4.62, 0.882, 5.769], [1.553, 4.473, 1.301], [1.554, 4.436, 3.245], [3.105, 3.573, 3.841], [3.105, 3.544, 0.649], [1.552, 4.471, 6.342], [1.55, 4.479, 8.228], [3.104, 3.581, 8.904], [3.105, 3.577, 5.741], [0.009, 1.787, 11.476], [0.037, 1.81, 13.376], [1.554, 0.9, 14.019], [1.554, 0.93, 10.822], [-1.553, 4.483, 11.499], [-1.553, 4.477, 13.455], [-0.002, 3.576, 14.03], [-0.002, 3.547, 10.858], [3.093, 1.789, 11.479], [3.064, 1.814, 13.371], [4.651, 0.905, 14.024], [4.651, 0.932, 10.887], [1.553, 4.473, 11.5], [1.554, 4.436, 13.443], [3.105, 3.573, 14.04], [3.105, 3.544, 10.848], [-0.003, 1.79, 16.6], [-0.035, 1.771, 18.484], [1.541, 0.894, 19.17], [1.514, 0.88, 15.975], [-0.006, 1.789, 21.742], [-0.003, 1.794, 23.632], [1.541, 0.901, 24.355], [1.517, 0.913, 21.117], [-1.549, 4.478, 16.587], [-1.549, 4.48, 18.467], [0.0, 3.579, 19.159], [0.002, 3.578, 16.0], [-1.547, 4.477, 21.763], [-1.548, 4.475, 23.703], [0.002, 3.572, 24.37], [0.001, 3.543, 21.106], [3.104, 1.786, 16.606], [3.135, 1.769, 18.549], [4.662, 0.893, 19.162], [4.69, 0.877, 15.97], [3.11, 1.786, 21.749], [3.104, 1.79, 23.698], [4.663, 0.898, 24.358], [4.691, 0.913, 21.057], [1.548, 4.481, 16.599], [1.548, 4.519, 18.489], [3.101, 3.59, 19.159], [3.099, 3.619, 15.987], [1.549, 4.484, 21.752], [1.548, 4.478, 23.693], [3.1, 3.584, 24.371], [3.103, 3.585, 21.095], [-0.003, 1.79, 26.933], [-0.035, 1.771, 28.817], [1.541, 0.894, 29.503], [1.514, 0.88, 26.308], [-1.549, 4.478, 26.92], [-1.549, 4.48, 28.8], [0.0, 3.579, 29.491], [0.002, 3.578, 26.333], [3.104, 1.786, 26.939], [3.135, 1.769, 28.882], [4.662, 0.893, 29.494], [4.69, 0.877, 26.303], [1.548, 4.481, 26.931], [1.548, 4.519, 28.822], [3.101, 3.59, 29.491], [3.099, 3.619, 26.32]]}, "superlattice_after_relaxing": {"cell_A": [[6.204, 0.0, 0.0], [-3.102, 5.373, 0.0], [0.0, 0.0, 30.797]], "symbols": ["Al", "N", "Al", "N", "Ga", "N", "Al", "N", "Ga", "N", "Al", "N", "Al", "N", "Ga", "N", "Al", "N", "Ga", "N", "Al", "N", "Ga", "N", "Ga", "N", "Al", "N", "Al", "N", "Ga", "N", "Al", "N", "Al", "N", "Ga", "N", "Al", "N", "Al", "N", "Ga", "N", "Ga", "N", "Al", "N", "Al", "N", "Ga", "N", "Al", "N", "Ga", "N", "Al", "N", "Ga", "N", "Ga", "N", "Ga", "N", "Ga", "N", "Al", "N", "Ga", "N", "Ga", "N", "Al", "N", "Ga", "N", "Ga", "N", "Ga", "N", "Al", "N", "Ga", "N", "Al", "N", "Ga", "N", "Ga", "N", "Al", "N", "Al", "N", "Ga", "N"], "positions_A": [[-0.004, 1.788, 1.28], [0.031, 1.811, 3.178], [1.554, 0.901, 3.812], [1.548, 0.931, 0.671], [0.011, 1.79, 6.371], [0.034, 1.77, 8.313], [1.557, 0.893, 8.929], [1.587, 0.88, 5.701], [-1.552, 4.476, 1.303], [-1.553, 4.474, 3.257], [-0.002, 3.578, 3.833], [-0.002, 3.543, 0.644], [-1.552, 4.483, 6.344], [-1.553, 4.523, 8.244], [-0.006, 3.59, 8.923], [-0.001, 3.617, 5.723], [3.106, 1.789, 1.27], [3.07, 1.813, 3.166], [4.649, 0.903, 3.833], [4.656, 0.934, 0.622], [3.092, 1.792, 6.362], [3.063, 1.77, 8.252], [4.643, 0.896, 8.935], [4.619, 0.881, 5.776], [1.551, 4.481, 1.284], [1.552, 4.439, 3.233], [3.103, 3.573, 3.839], [3.104, 3.547, 0.645], [1.552, 4.471, 6.351], [1.55, 4.479, 8.237], [3.104, 3.581, 8.915], [3.103, 3.577, 5.741], [0.009, 1.788, 11.489], [0.039, 1.812, 13.385], [1.548, 0.901, 14.044], [1.554, 0.93, 10.833], [-1.551, 4.484, 11.517], [-1.55, 4.477, 13.477], [0.0, 3.572, 14.058], [-0.004, 3.547, 10.866], [3.093, 1.788, 11.499], [3.064, 1.811, 13.397], [4.656, 0.902, 14.044], [4.65, 0.933, 10.898], [1.551, 4.473, 11.513], [1.55, 4.435, 13.456], [3.102, 3.576, 14.055], [3.105, 3.543, 10.863], [0.003, 1.792, 16.582], [-0.031, 1.771, 18.47], [1.541, 0.892, 19.161], [1.517, 0.882, 15.934], [-0.006, 1.789, 21.733], [-0.003, 1.793, 23.629], [1.541, 0.902, 24.355], [1.517, 0.912, 21.112], [-1.55, 4.478, 16.557], [-1.548, 4.48, 18.446], [0.0, 3.579, 19.141], [0.002, 3.576, 15.958], [-1.546, 4.476, 21.757], [-1.548, 4.475, 23.704], [0.003, 3.572, 24.368], [0.001, 3.543, 21.096], [3.098, 1.789, 16.599], [3.133, 1.769, 18.542], [4.664, 0.891, 19.143], [4.686, 0.879, 15.983], [3.112, 1.785, 21.741], [3.105, 1.79, 23.697], [4.663, 0.898, 24.359], [4.692, 0.913, 21.046], [1.549, 4.473, 16.577], [1.549, 4.515, 18.472], [3.103, 3.591, 19.144], [3.1, 3.614, 15.944], [1.549, 4.484, 21.743], [1.548, 4.478, 23.691], [3.1, 3.584, 24.368], [3.105, 3.585, 21.087], [-0.003, 1.79, 26.939], [-0.036, 1.769, 28.83], [1.543, 0.895, 29.513], [1.514, 0.881, 26.313], [-1.549, 4.479, 26.921], [-1.55, 4.482, 28.807], [-0.001, 3.58, 29.494], [0.003, 3.578, 26.34], [3.104, 1.787, 26.941], [3.136, 1.768, 28.886], [4.66, 0.896, 29.509], [4.691, 0.877, 26.309], [1.549, 4.482, 26.937], [1.549, 4.522, 28.835], [3.102, 3.588, 29.499], [3.099, 3.62, 26.324]]}, "run_times": ["r²SCAN+rVV10 relaxation of a strained layer in VASP, 2 runs (32 atoms): 714 to 805 s each on 16 vCPUs (AMD EPYC).", "r²SCAN and HSE06 levels of a strained layer in VASP, 2 runs (32 atoms): 1,577 to 1,701 s each on 16 vCPUs (Intel Xeon).", "r²SCAN levels of a strained layer, without and with spin–orbit coupling, in VASP, 2 runs (32 atoms): 665 to 857 s each on 16 vCPUs (Intel Xeon).", "r²SCAN relaxation of the superlattice in VASP, 2 runs (96 atoms): 707 to 982 s each on 60 vCPUs (AMD EPYC, Intel Xeon)."]}